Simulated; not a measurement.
{"formula": "Gd2V2O7", "space_group": "C2", "property": "surface energy and band edges", "of": {"face": "(1 1 -1)", "terminations": ["half a plane of O, with GdO at 0.75 Å, VO at 1.31 Å and O at 1.44 Å beneath it as cut", "half a plane of O, with GdO at 0.78 Å, VO at 1.31 Å and O at 1.50 Å beneath it as cut"]}, "method": {"name": "r²SCAN+U (U = 1 eV on V) on a slab", "program": "dft"}, "notes": ["The cut leaves half of one plane on each side, and a face that ends in a whole plane can have very different values.", "The cut breaks 9.9 Gd–O (2.30 to 2.34 Å) and 2.5 V–O (1.78 Å) bonds per nm², for the two new faces together.", "The slab's two sides differ, so its energy and stress are their means, and any pair of numbers is in the order of the terminations.", "With a U, the d or f electrons at a face may have several states, and no other was sought.", "The slab is bare and stoichiometric. A learned potential (PET-OMat, with Tb for Gd) chose its cut.", "The remaining notes are on the crystal's structure and ground state.", "The crystal's structure is within 0.1 Å of space group C2/m.", "In our tests on oxides, the gap in r²SCAN with a U missed measured ones by 0.5 eV on average, and was about as often too wide as too narrow.", "r²SCAN+U can choose the wrong magnetic order, or give one to a crystal that really has none.", "With a U, an order of the d orbitals can distort a crystal far more than it really does."], "caution": "Some of these results are doubtful; see the notes after them.", "structure": {"cell": {"a": 6.91, "b": 9.417, "c": 5.131, "beta": 101.19}, "sites": [["Gd", "2a", 0, 0, 0], ["Gd", "2a", 0, 0.3843, 0], ["V", "4c", 0.236, 0.6909, 0.4077], ["O", "2b", 0, 0.6897, 0.5], ["O", "4c", 0.0931, 0.1941, 0.2782], ["O", "4c", 0.2339, 0.5359, 0.2084], ["O", "4c", 0.236, 0.8526, 0.2179]], "relaxed_in": "r²SCAN+U (U = 1 eV on V)", "starting_structure": "a calculated one from the Alexandria database", "slab": {"atoms": 110, "thickness_A": 20.2, "surface_cell": {"a": 5.84, "b": 13.92, "gamma": 85.2}}}, "values": {"mean_surface_energy_J_per_m2": null, "ionisation_energy_eV": null, "electron_affinity_eV": null}, "ground_state": {"method": "r²SCAN+U", "program": "dft", "energy_above_hull_meV_per_atom": 114, "magnetic_order": "ferrimagnetic", "kind_of_order_is_decided_in_this_method": false}, "notes_on_the_results": {"notes": ["Those differ slightly, which adds to the error of any difference between the runs, and can by itself fail a check.", "As cut, the slab has an electric field inside, from a polar cut or from charge that passes between its sides, and it wasn't relaxed. Another termination of this face needn't have one. Such a field tilts a slab's levels, and makes its energy depend on its thickness. So its figures are unreliable, and none is given as a value.", "The remaining notes are on the crystal's structure and ground state.", "The crystal's relaxation began in space group C2/m with 11 atoms in the primitive cell, and didn't keep that symmetry.", "Another structure of this formula, one from the Materials Project in space group Fd-3m, lies 53 meV per atom below the crystal.", "The magnetic order is undecided, since the lowest states are too close to rank with confidence.", "The gap depends on the order: in r²SCAN+U and on the same k-points, another state, with opposed spins and no net moment, has a gap that is 0.16 eV wider."], "on_the_method": {"known_error": "None applies, since it gives no value."}}, "run_times": {"this_property": ["The learned potential PET-OMat, first guess at the structure, which DFT may not use (11 atoms): 9 s on 4 vCPUs (AMD EPYC).", "The learned potential PET-OMat, screening and relaxations of candidate slabs, 5 runs (at most 96 atoms): from 1.8 min (1 face) to 7.7 min (14 faces) on 16 vCPUs, summing to 17 min.", "r²SCAN+U single point (44 atoms, 25 k-points, spin-polarised, cell with vacuum): 11 min on 32 vCPUs (Intel Xeon).", "r²SCAN+U single point, 26 runs (spin-polarised): from 13 s (11 atoms, 175 k-points) to 15 min (110 atoms, 15 k-points, cell with vacuum) on 16 vCPUs (AMD EPYC), summing to 95 min.", "r²SCAN+U relaxation in a fixed cell, 11 runs (spin-polarised): from 61 s (11 atoms, 176 k-points, 10 steps) to 24 min (88 atoms, 8 k-points, cell with vacuum, 9 steps) on 16 vCPUs (AMD EPYC), summing to 70 min.", "r²SCAN+U single point with band energies (44 atoms, 25 k-points, bands at 38 k-points, spin-polarised, cell with vacuum): 9.1 min on 16 vCPUs (Intel Xeon).", "r²SCAN+U single point with band energies, 2 runs (11 atoms, bands at 1 k-point, spin-polarised): 20 s (48 k-points) and 41 s (135 k-points) on 4 vCPUs (AMD EPYC).", "HSE06 single point with band energies (11 atoms, 48 k-points, bands at 6 k-points, spin-polarised): 30 s on 16 vCPUs (AMD EPYC).", "HSE06 single point (33 atoms, 9 k-points, spin-polarised, cell with vacuum): 46 min on 16 vCPUs (AMD EPYC).", "Together these used 69 vCPU-hours.", "These runs were for 9 cuts of its faces together."]}}